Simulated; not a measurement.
{"formula": "Pb2(CO3)Cl2", "space_group": "P4/mbm", "property": "large polarons", "method": {"name": "r²SCAN, by Fröhlich's model and Feynman's solution of it, from the band masses, the Born charges and the vibrations at Γ", "program": "dft", "known_error": "In our tests on six simple semiconductors and halides, the electrons' coupling lay within 20% of the value that follows from measurements in five (listed by Devreese, arXiv:cond-mat/0004497) and was half of it in CuCl (whose measured phonon we took from memory), and holes, edges of d or f bands and compounds of Pb, Bi or Po weren't tested."}, "notes": ["Spin–orbit coupling is left out. Where an edge is made of the levels of Pb, other than s levels, it can change that carrier's mass severalfold, and the other values change with the mass.", "Masses are in electron masses, at the polar phonons' energy from each band edge, and α is the Fröhlich coupling. The model leaves out short-range forces, which can trap a carrier whatever its α.", "The remaining notes are on the crystal's structure and ground state.", "The gap in r²SCAN is typically 20 to 30% too narrow, by our tests.", "With spin–orbit coupling a gap in r²SCAN is usually too narrow, so it needn't be nearer the real one than the gap without."], "caution": "Some of these results are doubtful; see the notes after them.", "values": {"electron_frohlich_coupling": null, "electron_polaron_binding_meV": null, "electron_polaron_mass_m_e": null, "hole_frohlich_coupling": null, "hole_polaron_binding_meV": null, "hole_polaron_mass_m_e": null, "mean_longitudinal_polar_phonon_meV": 28}, "structure": {"cell": {"a": 8.156, "c": 8.936}, "sites": [["Pb", "8k", 0.1656, 0.6656, 0.2587], ["C", "4g", 0.3222, 0.8222, 0], ["O", "4g", 0.2093, 0.7093, 0], ["O", "8k", 0.3725, 0.8725, 0.1276], ["Cl", "4e", 0, 0, 0.2412], ["Cl", "4h", 0.3516, 0.8516, 0.5]], "relaxed_in": "r²SCAN", "starting_structure": "a measured one from the Crystallography Open Database"}, "ground_state": {"method": "r²SCAN", "program": "dft", "energy_above_hull_meV_per_atom": 0, "magnetic_order": "none"}, "notes_on_the_results": {"notes": ["ε∞ is 4.33 and ε₀ is too large to be sure of, and 1/ε∞ − 1/ε₀, as a mean over directions, is 0.218. The longitudinal polar modes that screen most lie between 18 and 41 meV.", "Electrons, at Γ: the conductivity mass is 0.55, and α uses ⟨√m⟩² = 0.55. Summed over the polar modes, α is 3.70, and with a mean phonon of 28 meV the length √(ħ/2mω) is 15.8 Å. The polaron is bound by 109 meV, and its mass is 1.3. None of these numbers for the electrons counts as a value, since in r²SCAN another valley at Z, or a flat stretch of the band, lies within 0.05 eV of their edge, and the model leaves that out.", "Holes, at Γ: the conductivity mass is 0.88, and α uses ⟨√m⟩² = 1.3. Summed over the polar modes, α is 5.70, and with a mean phonon of 27 meV the length √(ħ/2mω) is 10.4 Å. The polaron is bound by 174 meV, and its mass is 38. With the band's anisotropy, the coupling is taken to add to the polaron's mass as α = 8.42 would in a round band. By direction and band, the masses run from about 0.34 to 3.6 or more, so one mass stands for them only roughly. The polaron's binding and mass are unsure, since so strongly coupled a carrier may well trap itself and hop, which a large polaron's model doesn't describe. None of these numbers for the holes counts as a value, since in r²SCAN another valley at Z, or a flat stretch of the band, lies within 0.05 eV of their edge, and the model leaves that out."]}, "run_times": {"this_property": ["r²SCAN DFPT Γ-point phonons, permittivity and Born charges with their ground state (32 atoms, 3×3×3 k-mesh, further k-points of its own for the field's response): 1.9 min on 16 vCPUs (AMD EPYC).", "r²SCAN single point with band energies, 5 runs (32 atoms, 3×3×3 k-mesh): from 8 s (bands at 9 k-points) to 23 s (bands at 49 k-points) on 16 vCPUs (AMD EPYC), summing to 64 s.", "Together these used 47 vCPU-minutes."]}}